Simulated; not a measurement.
{"formula": "La(CN2)Cl", "space_group": "P2_1/m", "property": "point defect", "of": {"defect": "interstitial La"}, "method": {"name": "HSE06 supercell at one k-point, with the atoms held where r²SCAN left them after a search in PBEsol, and corrected for its size", "program": "VASP 6.6.1, with our DFT code for the band gap and the permittivities, and pydefect 0.10.1 for the correction"}, "notes": ["Charges from +3 to −3 were calculated, in a supercell of 60 atoms whose images lie 9.7 Å apart. There, at one mean-value k-point, away from Γ, VASP relaxed 18 defect structures with PBEsol, and then, with r²SCAN, the best at each charge that the defect held. A relaxation stops, often at its first step in the second functional, once it is predicted to gain under 4 meV more in the first or 8 meV in the second, and that gain is counted. One that runs out of steps may have up to 50 meV left. The size correction (after Kumagai and Oba) uses a static permittivity of 11.7 to 17.7 by axis.", "Where La has a partly filled d or f shell, its levels are less sure, since its structures and spins come from semilocal functionals, and a hybrid too can misplace such a shell. Much of the conduction-band bottom lies on La, whose 4f levels r²SCAN misplaces, so the defect's levels are less sure than usual.", "Each charge's spin was chosen at a k-point that splits degenerate levels, and in PBEsol unless another came close there, so a higher one may be the true one. Only its likeliest places were calculated, so a lower one may have been missed. Only the nearest neighbours are listed, so longer bonds may be left out.", "The remaining notes are on the crystal's structure and ground state.", "The gap in r²SCAN is typically 20 to 30% too narrow, by our tests."], "caution": "Some of these results are doubtful; see the notes after them.", "structure": {"cell": {"a": 5.338, "b": 4.035, "c": 7.589, "beta": 100.43}, "sites": [["La", "2e", 0.1781, 0.25, 0.236], ["C", "2e", 0.3466, 0.25, 0.8588], ["N", "2e", 0.1225, 0.25, 0.881], ["N", "2e", 0.5676, 0.25, 0.841], ["Cl", "2e", 0.7445, 0.25, 0.4567]], "relaxed_in": "r²SCAN", "starting_structure": "a measured one from the Crystallography Open Database"}, "values": {"host_band_gap_eV": 4.66, "stable_charges": null, "transition_levels": [{"charges": "+3/+2", "above_valence_band_eV": 2.99, "below_conduction_band_eV": 1.67}, {"charges": "+2/0", "above_valence_band_eV": null, "below_conduction_band_eV": null}, {"charges": "0/-2", "above_valence_band_eV": null, "below_conduction_band_eV": null}]}, "ground_state": {"method": "r²SCAN", "program": "our DFT code", "energy_above_hull_meV_per_atom": 0, "magnetic_order": "none"}, "notes_on_the_results": {"notes": ["VASP then ran HSE06 on seven of the defect's structures and on the perfect cell, with the atoms held. Those are the states that were stable in r²SCAN or might become so, with any other spin that lay lowest in PBEsol but that neither of the two could hold, and the hybrid hasn't tested any other charge. The valence-band top is the perfect cell's highest level, moved by r²SCAN's step from its k-point to the true top, and the gap of 4.7 eV is HSE06's by our DFT code.", "The study in r²SCAN has these doubts. At a charge of −2 the electron settles on La, whose empty 4f levels r²SCAN puts too low, so that charge's energy and levels aren't settled. The closed shell at a charge of +1 came out unstable beside a stable open one, from whose structure it wasn't started. So a lower form or spin of it may have been missed, and its energy and levels aren't settled. Whether a charge more negative than 0 is stable isn't known, since that turns on an energy that this method can't give. The hybrid ran only on its structures, so a level beside a charge of +1 and −2 isn't settled here either.", "At a charge of −1 it was run only without spin, between two states that have spin. So a lower state there may have been missed, and the level that skips it isn't settled.", "As the Fermi level rises through the gap, the defect's charge seems to go from +3 to +2, then 0, then −2. (+3/+2) lies 2.99 eV above the valence-band top and 1.67 eV below the conduction-band bottom. (+2/0) isn't settled, and came out 3.18 eV above the valence-band top and 1.49 eV below the conduction-band bottom. It takes more than one electron at once (negative U), and there the charge +1 lies 0.13 eV higher. (0/−2) isn't settled, and came out 4.22 eV above the valence-band top and 0.44 eV below the conduction-band bottom. It takes more than one electron at once, but there the charge −1 lies 0.08 eV higher, so near that a negative U isn't shown.", "Counting from the valence-band top, the study from r²SCAN's energies, in the same gap, has (+3/+2) at 2.90 eV; (+2/0) at 3.10 eV; (0/−2) at 4.10 eV; (−2/−3) at 4.51 eV. Not all of that study's levels are settled.", "At a charge of +3, it has 3 N at 2.52 to 2.69 Å, 4 Cl at 2.61 to 3.08 Å and 1 C at 2.85 Å, and one La atom has moved 1.2 Å away from it. At a charge of +2, with one unpaired electron and 75% of the atoms' spin on two La, it has 3 N at 2.61 to 2.81 Å, 4 Cl at 2.64 to 3.23 Å, 1 C at 2.92 Å and 1 La at 3.11 Å, and one La atom has moved 1.2 Å away from it. At a charge of 0, with one unpaired electron and 54% of the atoms' spin on one La, it has 4 N at 2.36 to 2.70 Å, 2 C at 2.63 to 2.68 Å and 1 Cl at 2.75 Å, and one La atom has moved 1.3 Å away from it. At a charge of −2, with one unpaired electron and 53% of the atoms' spin on one La, it has 4 N at 2.40 to 2.73 Å, 3 C at 2.50 to 2.68 Å and 1 Cl at 2.79 Å, and one La atom has moved 1.1 Å away from it.", "At a charge of −3, HSE06 leaves a force of 0.8 eV/Å, net of any in the perfect cell, on an atom of a localised state that misses being stable by 0.01 eV, so that state might gain up to some tenths of an eV by relaxing.", "HSE06 often makes so wide a gap too narrow, by a few tenths of an eV or, in the widest, by over 2 eV, so levels may lie further from one edge or both than is given, and one just inside the true gap may be missed."], "on_the_method": {"known_error": "This sort of defect wasn't checked systematically, but donors' levels deeper than 0.1 eV were 0.3 eV from measured ones on average, and anion vacancies' 0.5 eV."}}, "run_times": {"this_property": ["Our DFT code, r²SCAN single point (10 atoms, 60 k-points): 7 s on 4 vCPUs (Intel Xeon 6975P-C).", "Our DFT code, HSE06 single point with band energies (10 atoms, 36 k-points, bands at 3 k-points): 48 s on 16 vCPUs (Intel Xeon).", "Our DFT code, r²SCAN single point with band energies (10 atoms, 120 k-points, bands at 4 k-points): 4 s on 4 vCPUs (AMD EPYC).", "Our DFT code, r²SCAN DFPT Γ-point phonons, permittivity and Born charges with their ground state (10 atoms, 60 k-points, further k-points of its own for the field's response): 21 s on 16 vCPUs (AMD EPYC).", "pydefect, finite-size charge corrections, 32 runs: 2 to 4 s each on 4 vCPUs, summing to 84 s.", "Its runs, timed or not, include those on the perfect crystal, and the semilocal search for the defect's structures."]}}